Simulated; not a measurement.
{"formula": "CaMo2O4", "space_group": "Pnma", "property": "electronic permittivity and Born charges", "method": {"name": "HSE06 perturbation theory, with the ions held, on the structure from r²SCAN+U (U = 2.7 eV on Mo), in its magnetic order and averaged over that order's domains", "program": "dft", "known_error": "In our tests of HSE06 on 15 magnetic insulators, beside four in which it gave no value or didn't finish, the electronic permittivity was typically 6% from the measured one, and no crystal's mean error was much over 10%, except in two compounds of Eu, whose values were 20 and 51% too high, but no tested crystal had a moment on a 4d or 5d metal."}, "notes": ["The indices and the reflectance, at normal incidence, hold well below the gap and above the vibrations, and the polarisability is by Clausius and Mossotti's relation. A single permittivity is a mean over directions, and the single index and the reflectance follow from the mean electronic permittivity. The principal indices are listed lowest first, and the birefringence is their spread.", "Tensors have x along a and y in the plane of a and b, and a Born tensor is that of the atom at its site's listed position, with a row for each direction of the field. An element's sites are numbered in the structure's order.", "The structure's stability wasn't tested in HSE06.", "The remaining notes are on the crystal's structure and ground state.", "The gap in r²SCAN+U may be too narrow, but a U on Mo or W can also open a gap in a crystal that is really a metal.", "r²SCAN+U can choose the wrong magnetic order, or give one to a crystal that really has none."], "caution": "Some of these results are doubtful; see the notes after them.", "structure": {"cell": {"a": 9.511, "b": 3.102, "c": 11.322}, "sites": [["Ca", "4c", 0.2396, 0.25, 0.1564], ["Mo", "4c", 0.0604, 0.25, 0.3844], ["Mo", "4c", 0.0876, 0.25, 0.8985], ["O", "4c", 0.0897, 0.25, 0.5742], ["O", "4c", 0.297, 0.25, 0.8229], ["O", "4c", 0.3792, 0.25, 0.5305], ["O", "4c", 0.4722, 0.25, 0.2839]], "relaxed_in": "r²SCAN+U (U = 2.7 eV on Mo)", "starting_structure": "a calculated one from the Materials Project"}, "values": {"electronic_permittivity": 5.52, "refractive_index": 2.35, "principal_refractive_indices": [2.21, 2.297, 2.53], "birefringence": 0.32, "reflectance_below_the_gap": 0.162, "electronic_polarisability_Å3_per_formula_unit": 12.0, "electronic_permittivity_tensor": [[4.88, 0, 0], [0, 6.4, 0], [0, 0, 5.28]], "born_charges_e": [{"site": "Ca", "mean": 2.73, "tensor": [[2.99, 0, 0], [0, 2.36, 0], [0.11, 0, 2.85]]}, {"site": "Mo1", "mean": 3.12, "tensor": [[2.35, 0, -0.28], [0, 3.47, 0], [-0.11, 0, 3.53]]}, {"site": "Mo2", "mean": 3.07, "tensor": [[2.85, 0, -0.61], [0, 3.55, 0], [-0.58, 0, 2.82]]}, {"site": "O1", "mean": -2.25, "tensor": [[-1.96, 0, 0.03], [0, -2.43, 0], [0.18, 0, -2.35]]}, {"site": "O2", "mean": -2.22, "tensor": [[-2.84, 0, -0.07], [0, -2.34, 0], [0.01, 0, -1.49]]}, {"site": "O3", "mean": -2.21, "tensor": [[-2.02, 0, -0.07], [0, -2.36, 0], [-0.25, 0, -2.25]]}, {"site": "O4", "mean": -2.24, "tensor": [[-1.38, 0, 0.65], [0, -2.24, 0], [0.81, 0, -3.11]]}]}, "ground_state": {"method": "r²SCAN+U", "program": "dft", "energy_above_hull_meV_per_atom": 0, "magnetic_order": "antiferromagnetic"}, "notes_on_the_results": {"notes": ["Those differ slightly, which adds to the error of any difference between the runs, and can by itself fail a check.", "The field's k-mesh was a little too coarse. So HSE06's response is corrected by half of the change that PBEsol+U shows from that mesh to a converged one, since HSE06's electronic permittivity changed by about that share in our tests. Uncorrected, the mean electronic permittivity is 5.47.", "The remaining notes are on the crystal's structure and ground state.", "The lowest calculated mixture of competing phases rests on the fitted energy of Mo, with which that metal's compounds are usually off by 0.1 eV for each of its atoms, and seldom by over 0.3. Alloys and other metal-rich compounds of Mo are left out in r²SCAN+U, and one of them might lower the mixture.", "In its magnetic order, a distortion shifts atoms by up to 0.03 Å, which is averaged out in the structure that is given.", "A U works against bonds between atoms of Mo or W, and favours moments in their place. In this crystal, atoms of Mo or W have moments, and their polyhedra share edges or faces. Not all such neighbours really bond. But if these do, their moments, their couplings and the gap may be false, and a form with shorter bonds may be more stable. An oxide may also seem much more stable than it is: of 36 with such moments, the U lowered the energy above the hull in 28, and by over 100 meV per atom in 11."]}, "run_times": {"this_property": ["HSE06 single point (56 atoms, 4 k-points, spin-polarised): 93 s on 16 vCPUs (Intel Xeon).", "HSE06 DFPT permittivity and Born charges with their ground state (56 atoms, 4 k-points, spin-polarised): 46 min on 32 vCPUs (Intel Xeon).", "PBEsol+U single point, 2 runs (56 atoms, spin-polarised): 12 s (16 k-points) and 43 s (60 k-points) on 16 vCPUs (Intel Xeon).", "PBEsol+U single point with band energies, 2 runs (56 atoms, 60 k-points, spin-polarised): 68 s (bands at 36 k-points) and 2.0 min (bands at 58 k-points) on 16 vCPUs (Intel Xeon).", "PBEsol+U DFPT permittivity and Born charges with their ground state (56 atoms, 4 k-points, spin-polarised): 5.0 min on 16 vCPUs (Intel Xeon).", "PBEsol+U DFPT permittivity and Born charges with their ground state (56 atoms, 16 k-points, further k-points of its own for the field's response, spin-polarised): 83 s on 16 vCPUs (Intel Xeon).", "Together these used 28 vCPU-hours."]}}